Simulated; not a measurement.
{"formula": "Cs2TiF6", "space_group": "Fm-3m", "property": "Seebeck coefficient against doping and temperature", "of": {"carriers": "holes"}, "method": {"name": "Boltzmann equation at a constant relaxation time, on r²SCAN's bands with spin–orbit coupling", "program": "The DFT code and BoltzTraP2 26.3.1", "known_error": "In our only tests with gaps over 1 eV in r²SCAN, on three oxides and TiCoSb, whose gaps reach 2.2 eV, it fell short of all 14 measured coefficients, typically by a third."}, "notes": ["BoltzTraP2 interpolated the bands from 16 k-points that symmetry leaves distinct, and misses further points near the edges by about 1 meV.", "Each mass is that of one parabolic band with as many holes and the same conductivity or Seebeck coefficient.", "While one sign of carrier conducts, the coefficient depends on how the relaxation time changes with energy, and not on its length. The second set of values has scattering in proportion to the density of states, which in doped crystals missed measurements by more, nearly always falling short, and sometimes had the wrong sign.", "Doping only moves the Fermi level in the static crystal's bands, which is crude at 10²¹ per cm³. Phonon drag and polarons are left out, and whether the crystal can be so doped or so heated isn't calculated.", "The remaining notes are on the crystal's structure and ground state.", "The gap of a halide in r²SCAN is typically 25 to 35% too narrow, by our tests."], "caution": "Some of these results are doubtful; see the notes after them.", "values": {"net_doping_per_cm3": [1e+18, 1e+19, 1e+20, 1e+21], "seebeck_coefficient_microvolt_per_K": {"300 K": [884, 686, 487, 288], "600 K": [920, 722, 523, 324], "900 K": [962, 763, 565, 367]}, "seebeck_coefficient_with_scattering_by_density_of_states_microvolt_per_K": {"300 K": [891, 693, 495, 297], "600 K": [971, 774, 576, 378], "900 K": [1034, 836, 638, 440]}, "conductivity_over_relaxation_time_1e18_per_ohm_m_s": {"300 K": [0.00032, 0.0032, 0.031, 0.3], "600 K": [0.00019, 0.0019, 0.019, 0.18], "900 K": [0.00015, 0.0015, 0.015, 0.15]}, "fermi_level_below_the_valence_band_top_eV": {"300 K": [-0.23, -0.17, -0.11, -0.05], "600 K": [-0.5, -0.38, -0.26, -0.14], "900 K": [-0.77, -0.59, -0.41, -0.23]}, "conductivity_mass_in_electron_masses": {"300 K": [89, 89, 90, 93], "600 K": [150, 150, 150, 160], "900 K": [180, 180, 190, 190]}, "seebeck_mass_in_electron_masses": {"300 K": [21, 21, 21, 20], "600 K": [14, 14, 14, 13], "900 K": [13, 13, 12, 12]}, "highest_power_factor_over_relaxation_time_1e10_W_per_m_K2_s": {"300 K": 2.5, "600 K": 1.9, "900 K": 2.0}, "doping_at_that_power_factor_per_cm3": {"300 K": 1e+21, "600 K": 1e+21, "900 K": 1e+21}, "seebeck_coefficient_at_that_power_factor_microvolt_per_K": {"300 K": 288, "600 K": 324, "900 K": 367}, "gap_of_these_bands_eV": 5.66}, "structure": {"cell": {"a": 9.034}, "sites": [["Cs", "8c", 0.25, 0.25, 0.25], ["Ti", "4a", 0, 0, 0], ["F", "24e", 0.2074, 0, 0]], "relaxed_in": "r²SCAN", "starting_structure": "a calculated one from the Materials Cloud three-dimensional crystals database, as copied in the data set Massive Atomic Diversity"}, "ground_state": {"method": "r²SCAN", "program": "dft", "energy_above_hull_meV_per_atom": 7, "magnetic_order": "none"}, "notes_on_the_results": {"notes": ["The holes are so heavy that they may hop rather than move in bands, which the calculation assumes.", "The bands have a gap of 5.66 eV, against a gap of 5.68 eV without spin–orbit coupling.", "Within 0.3 eV of their top, the valence bands have maxima at Γ (one valley, shared by 2 bands), at Γ (one valley, 0.03 eV lower), at L (4 valleys, 0.19 eV lower), at Γ (one valley, 0.21 eV lower) and further off at other points. Valleys with a barrier of under 15 meV between them count as one.", "The highest power factor is sought among the dopings of 10¹⁷ to 10²¹ per cm³ that give the coefficient the carriers' own sign, and leave the Fermi level within 0.5 eV of the gap. At 300, 600 and 900 K it is still rising at one of those limits.", "The remaining notes are on the crystal's structure and ground state.", "The crystal lies 7 meV per atom above another structure of this formula, a measured one (COD 1567265) in space group P-3m1."]}, "run_times": {"this_property": ["r²SCAN+SOC single point with band energies (9 atoms, 4×4×4 k-mesh, bands at 16 k-points): 14 s on 4 vCPUs (Intel Xeon).", "r²SCAN+SOC single point with band energies (9 atoms, 4×4×4 k-mesh, bands at 40 k-points): 11 s on 16 vCPUs (Intel Xeon).", "BoltzTraP2, band interpolation and Boltzmann transport (9 atoms, 14 bands, 16 irreducible k-points): 7 s on 4 vCPUs (Intel Xeon).", "BoltzTraP2, band interpolation and search for valleys (9 atoms, 14 bands, 16 irreducible k-points): 3 s on 4 vCPUs (Intel Xeon).", "Together these used 4.5 vCPU-minutes."]}}